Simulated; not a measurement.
{"formula": "CaBiFeO5", "space_group": "P2_1/c", "property": "band gap", "method": {"name": "HSE06, without phonons or spin–orbit coupling, but for the values that name the coupling", "program": "dft", "known_error": "In our tests on 44 magnetic insulators of 3d metals, HSE06 missed the measured gap, mostly an edge of absorption, by 0.7 eV on average, and was usually too wide."}, "notes": ["That is with the moments along c, and is only an estimate, since a magnet's band edges may be other states in the two methods.", "Coordinates of k are in the reciprocal axes of the conventional cell.", "The remaining notes are on the crystal's structure and ground state.", "r²SCAN+U can choose the wrong magnetic order, or give one to a crystal that really has none."], "structure": {"cell": {"a": 5.834, "b": 10.418, "c": 8.444, "beta": 106.97}, "sites": [["Ca", "4e", 0.0298, 0.0985, 0.178], ["Bi", "4e", 0.4855, 0.0986, 0.8436], ["Fe", "4e", 0.3883, 0.6181, 0.0605], ["O", "4e", 0.2284, 0.5207, 0.1863], ["O", "4e", 0.2283, 0.7191, 0.5247], ["O", "4e", 0.2858, 0.0449, 0.0136], ["O", "4e", 0.3341, 0.222, 0.3147], ["O", "4e", 0.3492, 0.5469, 0.8448]], "relaxed_in": "r²SCAN+U (U = 2.5 eV on Fe)", "starting_structure": "a calculated one from the Materials Project"}, "values": {"band_gap_eV": 2.23, "gap_type": "indirect", "valence_top_at": "zone-boundary point k = (0, 0, 0.5)", "conduction_bottom_at": "Γ", "least_direct_gap_eV": 2.27, "least_direct_gap_at": "Γ", "band_gap_with_spin_orbit_eV": 2.26, "sizes_of_the_largest_moments_within_atomic_spheres_μB": {"Fe": 3.87, "O": 0.17}}, "ground_state": {"method": "r²SCAN+U", "program": "dft", "energy_above_hull_meV_per_atom": 91, "band_gap_eV": 1.24, "band_gap_with_spin_orbit_eV": 1.27, "magnetic_order": "antiferromagnetic"}, "notes_on_the_results": {"notes": ["The gap with spin–orbit coupling is HSE06's, plus the 0.03 eV that the coupling adds to the gap in r²SCAN+U on this structure."]}, "run_times": {"this_property": ["HSE06 single point with band energies (32 atoms, 20 k-points, bands at 6 k-points, spin-polarised): 78 s on 16 vCPUs (AMD EPYC)."]}}